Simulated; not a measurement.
{"film": "TiSi", "face": "TiSi(210)", "precursor": "TiCl4", "co_reactants": ["SiH2I2"], "about": "A calculated cycle of thermal atomic layer deposition (ALD), in growth on one face of the film itself, so it says nothing of nucleation on another material. Its values are calculated, and use a measurement only where they say so. The precursor and the process may never have been tried, and volatility wasn't calculated. * marks an adsorbed species, (g) a gas and (s) a solid. Formulas show which atoms are joined, and no multiple bonds.", "caveat": "In rev-vdW-DF2's tests of this slab with Cl, CO and an adatom, a finer k-mesh than the energies' moved an energy of adsorption by up to 0.005 eV (0.3%), a wider cell (where the site was the same) by 0.006 eV (0.4%), and more held layers by 0.03 eV (1.6%), where the percentages are of those energies' mean size.", "series": ["Thermal ALD on TiSi(210) with SiH2I2, in which the metal's precursor changes", "Thermal ALD on TiSi(210) from TiCl4, in which the co-reactant changes", "Thermal ALD from TiCl4 and SiH2I2, in which the film or its face changes"], "conditions": "TiCl4 at 10 Pa for 2 s, then SiH2I2 at 100 Pa for 10 s, each followed by 5 s in vacuum.", "method": {"slab": "The slab was cut from the crystal at rev-vdW-DF2's lattice (a = 6.520, b = 3.632, c = 4.994 Å), and is 8.2 Å thick, with its lowest 56% of atoms held and Si outermost. In rev-vdW-DF2 it had the lowest surface energy of 38 endings of 9 low-index faces that aren't polar, each in its smallest cell, at chemical potentials midway between those of the film's equilibria with its two neighbouring solids.", "dft": "Plane-wave PAW DFT in our DFT code. Each adsorbed fragment and each step was calculated alone on a slab about 11 to 14 Å wide. Learned potentials proposed poses and paths, and rev-vdW-DF2 gave the structures and the adsorbates' harmonic vibrations. r²SCAN+rVV10, optB88-vdW and RPBE are single points on those. optB88-vdW is close kin to rev-vdW-DF2, so their agreement shows little. RPBE has no dispersion, and can leave a molecule unbound on those structures, which acts as a false barrier to its landing, so its kinetics means little for bulky precursors.", "network": "The steps were listed by rule: the loss of each ligand, the scissions of small fragments, chosen transfers of H and of ligands, and the ways to volatile products. A step outside that list may be faster. A metal complex or silane that any of our cycles doses is taken only in the pose in which it lands, even where a step makes it on the face. Some have a form that is lower by 0.2 to about 2 eV, so such a step can be far too slow.", "rates": "Harmonic transition-state theory, on the adsorbates' own modes less a saddle's lowest, with those under 50 cm⁻¹ raised to that, and ideal gases with their full entropy. There's no tunnelling, and equivalent paths count once. Diffusion and a molecule's landing in its adsorbed state are assumed to have no barrier. An atom joins or leaves a solid, with no barrier, as a bare adatom. On a flat face a lone one usually lies well above the solid, so the last ligand may leave more easily at a real step or island. A metal atom can also do so with one of the face's O, as at a kink, and in a further run with one halogen. Either can give etching, which may or may not be real. Where DFT's layers of a compound film's own elements, or of Al or Zn, gather into islands, atoms also pass straight between those and the solids, which can speed etching as well as growth, though a step's values are a lone adatom's. Other atoms first have to leave theirs.", "simulation": "Our own mean-field rate equations, with 15 sites a nm² and nothing fitted to measurements, ran from the clean face for up to 100 cycles. Residues can go on building up for thousands, so even a growth that isn't marked as still changing may later fall, or stop. By-products never return, one with a metal, Si or B but no C or H leaves no faster than its vapour pressure in that functional allows (where it isn't also a reactant, and the calculated solids and 100 Pa of O2 can make it up; RPBE's is often many powers of ten above the others', and can give false etching), and the face keeps its structure. In a cycle, residues stay on top and block the face, and a solid that their chemical potentials favour is only noted. The precursor was also run by itself, on the steps that all its cycles on this face share, and once more with its metal's carbides, nitrides, oxides and phosphides free to grow and one atomic layer of the film within reach. Any carbon of its own can also become graphite, with no barrier, in a third such run, and in no other. In those three its own O, and its N except on a nitride, are crowded as its other fragments are. No other solid has a surface of its own, so the model can miss the growth of an oxide that ends a real window. The cycles ended sooner only where they repeated exactly, or were very slow to integrate. Any others are marked as still changing if their deposit varied by over 5% plus 0.005 atoms a nm² in the last 30, unless they swing. A swing's mean can depend on the time steps. The metal and each calculated compound of the film's two elements can grow, with no barrier to nucleation or to mixing, though a bare metal atom reaches a compound only through its pure solid, and one atomic layer of the earlier film can react in each cycle, or in the whole of a reactant's run by itself. Many windows rest on that depth. Si or B that nothing takes up stays adsorbed, so its dose limits itself by assumption. Bare foreign adatoms that are under 1e-20 a site name no solid, unless the face also holds islands of them, or bare carbon chains. A gas whose solids weren't calculated is assumed to have another halide's vapour pressure: TiI3 takes TiBr3's and TiI4 takes TiBr4's. In rev-vdW-DF2 at 300 °C, 37 pairs of one metal's like chlorides, bromides and iodides, of which at least one was under 100 Pa, differed by a mean 0.8 powers of ten (6% of the free energy of vaporisation), and Mo's and Rh's fluorides by up to 4.", "crowding": "A fragment's binding weakens as in DFT's layers of it, or of one with the same two or more atoms other than H, and steeply beyond the densest, which a small cell can make too sharp for a large ligand. Any other, and NH3, is raised by the layer's spreading pressure times its van der Waals footprint, and if it's volatile by at most its binding. Any attraction in DFT's layers is left out, unless single atoms gather into islands. A gas with a calculated vapour pressure counts as volatile above 1e-4 Pa, a sharp switch that can itself start or stop the growth. Only this cycle's own layers lend their curves, so another cycle on this face may crowd the same fragment differently. A molecule that may lie on top of the layer takes almost no room, so one that evaporates slowly can pile up past a layer. A metal complex's saddle is raised as its reactants are, and any other by the mean of its two sides. There are no hydrogen bonds between unlike species, so NH3 and H2O are hindered too much. In 5678 of our rev-vdW-DF2 calculations of a fragment or a saddle in a layer of another, made after this rule was chosen, the mean rise was 0.52 eV, and 0.80 eV by this rule, whose mean error was 0.50 eV (77% of the rises' mean size). 40% of those layers were of O, CO, Cl or F, and 75% on pure metals. A full layer can jam, since a step's products need their whole size in it, which can give a false lack of growth. Growth can be very sensitive to those sizes: making one residue 7% smaller cut one cycle's a hundredfold, and giving fragments that differ only in H their own sizes, in place of one, moved some onsets by over 200 K, in several functionals alike. The model also assumes that H crowds only H, that bare metal atoms crowd only each other, that a co-reactant's own O, N, halogen, Si, B, Al or Zn species crowd only each other (but for O beside a halide or oxide precursor), and that all the rest crowd each other. In DFT's layers those groups do crowd each other. The assumption stands in for a real layer's defects and for reactions on top of it, so the groups' amounts can add up to more than a real face holds. One further run has a single group."}, "checks_against_measurements": ["This model missed our pass mark against published processes (70% of each outcome right, and temperatures within 50 K, better than guessing their median and 75% in order). So did an earlier version, whose cases guided its changes. It ran at its own doses, on flat faces, and is fitted to no case, but wasn't built blind to any. Growth counted, self-limited or not, at any temperature that the paper tried, unless one foreign solid stayed favoured. The figures are rev-vdW-DF2's. Its new cases are too few for a pass. Of 6 processes that grew the metal, it grew it in 3, but all of those are just old cases with one more dose. In 6 that grew an oxide or a nitride, it grew no metal, but nothing else either. For 7 precursors, its temperatures of decomposition were a mean 219 K from the published ones (42% of the absolute temperature; +162 K with its sign), or 120 K (23%; +40 K) if their carbon can become graphite, against 85 K for guessing their median. Many of the published ones are only upper bounds, and one is disputed. On the old cases, which are no test of the changes, it grew the metal in 19 of the 24 that did (RPBE in 4, and rev-vdW-DF2 in 2 if every adsorbate crowds every other), and wrongly in 3 of the 11 that didn't. It was off by 78 K (16%; +58 K) in 18 lowest reported temperatures of growth, against 47 K for guessing, and by 267 K (50%; +255 K) in 8 of decomposition, or 126 K (24%; +37 K) with graphite, against 86 K. Temperatures outside 50 to 650 °C count as those ends, and without graphite 9 of the 15 precursors didn't decompose below 650 °C. Most of the processes that grew the metal burn the ligands of Ru, Rh or Ir, and none confirms the model's growth from a chloride, or of a silicide or an aluminide.", "The model also missed our pass mark on published processes for Co, Cu, Ni, Pt, W and four nitrides, with no silicide or aluminide among them. They were listed beforehand, but the model was then changed after runs on closely related cycles, and a few weren't calculated. In rev-vdW-DF2 it grew the metal in 13 of 15 that did (7 if every adsorbate crowds every other, and 4 in RPBE), though two of those were only a Cu precursor's own decomposition. The count stayed at 13 until more of nitrogen's steps were added, which made it 14, but that came after these results had been seen, so the gain is no test. It grew the metal in just 2 of 12 more that had been set aside as poorer tests. It grew a conducting nitride in 2 of 10 that did, and only from 450 °C. Of 28 that gave an oxide, another nitride or nothing, it wrongly grew the conductor in 11 (4 with that crowding), and nothing in 14. With O₂ or O₃ as the only co-reactant, all 12 processes of Co, Cu, Ni and W really gave oxides, but it gave the metal in 7. It was off by a mean 122 K (23% of the absolute temperature; +89 K with its sign) in 11 lowest reported temperatures of growth, most of all on the nitrides, against 79 K for guessing their median. In 11 temperatures of decomposition, many only bounds and none on Cu or Ni, it was off by 264 K (51%; +264 K), or 135 K (26%; +84 K) with graphite, against 66 K. Those figures count as 650 °C the 2 that didn't grow below that, and the 7 that didn't decompose (1 with graphite).", "Against the tabulated enthalpies of 26 whole reactions of 12 precursors (halides, carbonyls and RuO₄), for each molecule of precursor, the mean absolute error was 1.57 eV (47% of the mean size) in rev-vdW-DF2, 1.59 (47%) in r²SCAN+rVV10, 1.94 (57%) in optB88-vdW and 1.76 (52%) in RPBE. Every one was too far uphill in every method, so the methods' spread doesn't show this error. VASP repeated three of them in all but RPBE, and was a further 0.05 to 0.36 eV uphill (2% to 13% of the error). In rev-vdW-DF2, 93 differences between them of over 0.3 eV (5.1 on average) were 15% off, and 95% had the right sign. So rev-vdW-DF2 missed our pass mark (0.5 eV and 15%). For 3 that burn two precursors' ligands, the mean absolute error was 5.53 eV (8.9% of the mean size) in rev-vdW-DF2, 4.46 (7.1%) in r²SCAN+rVV10, 5.67 (9.1%) in optB88-vdW and 4.88 (7.8%) in RPBE. So rev-vdW-DF2 missed our pass mark (the same).", "Against 15 barriers of small molecules on Ru, Rh, Ir and NiAl, derived from measurements (three are those of functionals that match molecular beams, one of them RPBE), the mean absolute error was 0.41 eV (46% of the mean size) in rev-vdW-DF2, 0.50 (55%) in r²SCAN+rVV10, 0.35 (39%) in optB88-vdW and 0.16 (18%) in RPBE. On average rev-vdW-DF2 put the 7 from the gas 0.56 eV (77%) too low, the 5 splittings on the surface 0.29 eV (31%) too low and the 3 recombinations 0.28 eV (22%) too high. In rev-vdW-DF2, 29 differences between them of over 0.2 eV (0.87 on average) were 58% off, and 86% had the right sign. So rev-vdW-DF2 missed our pass mark (0.2 eV and 25%, with differences under 50% off and 85% right in sign). RPBE met it. Trends between faces are barely tested. No measured case had a halogen, a precursor or a large ligand, or was on Mo or a silicide.", "Against 9 binding energies of H, O and small molecules on Ru, Rh and Ir, derived from measurements, the mean absolute error was 0.33 eV (29% of the mean size) in rev-vdW-DF2, 0.49 (43%) in r²SCAN+rVV10, 0.33 (29%) in optB88-vdW and 0.29 (25%) in RPBE. In rev-vdW-DF2, all of them were too strong. RPBE's error is mostly that of NH₃ and two alkanes, which it binds too weakly or not at all. In rev-vdW-DF2, 7 differences between them of over 0.2 eV (0.61 on average) were 25% off, and 100% had the right sign. So rev-vdW-DF2 missed our pass mark (0.2 eV and 25%, with differences under 50% off and 85% right in sign). Trends between faces are barely tested. No measured case had a halogen, a precursor or a large ligand, or was on Mo or a compound."], "this_network": {"fragments": 48, "steps": {"with a saddle": 54, "with no saddle on their lowest proposed path": 8, "with an estimated top": 3, "dropped, since a fragment of theirs falls apart by itself": 3}, "layers": 8}, "how_steps_are_given": "All are for the bare face, and count from reactants that lie apart, so crowding changes them. A rate is the constant times each reactant's coverage, and a landing's is for one site at its dose's pressure. The bonds and the prefactor are rev-vdW-DF2's, and the prefactor goes with the electronic barrier at 300 °C. The lists of fastest steps rank only scissions, chosen transfers and desorption, and not additions or most other reverse steps, which may be faster.", "cycle": {"simulation": "rev-vdW-DF2's at 400 °C", "outcome": "self-limited growth, off the film's composition", "its last cycle's balance for each Ti atom, to two figures, without traces but with side reactions, which an endless supply of gas can make huge": "2.4 TiCl4(g) + 16000 SiH2I2(g) → 0.98 TiSi2(s) + 1.4 TiCl3(g) + 2.3 SiClI3(g) + 16 SiI4(g) + 350 SiHI3(g) + SiCl2(g) + 16000 SiI2(g) + 420 SiH3I(g) + 16000 H2(g) + 16 I2(g) + 1.1 HCl(g) + 14 HI(g) + 0.56 I(g)", "route": "One closed route along that cycle's net flows, for one unit of TiSi2. Others run beside it, so its net reaction needn't be the balance.", "net": {"reaction": "TiCl4(g) + 6 SiH2I2(g) → TiSi2(s) + 4 SiClI3(g) + 6 H2(g)", "electronic energy, and free energy at 200, 300 and 400 °C with each gas at 1 bar, in eV": {"rev-vdW-DF2": [-0.29, -1.48, -1.69, -1.92], "r²SCAN+rVV10": [0.01, -1.19, -1.4, -1.62], "optB88-vdW": [0.23, -0.96, -1.17, -1.4], "RPBE": [0.86, -0.33, -0.54, -0.77]}, "agreement": "The functionals agree on the sign at 300 °C, where they differ by up to 1.15 eV, or 96% of its mean size.", "by_other_methods": {"about": "Enthalpy at 298 K, partly from measurement. The gases and the solid's free atoms are in each method, in Gaussians, with rev-vdW-DF2's vibrations. The atoms condense by their elements' measured enthalpies of sublimation (CRC Handbook, 2000), and a compound forms from its elements in rev-vdW-DF2. It has no spin–orbit coupling, whose lowering of a heavy atom would put deposition further downhill. No rate or simulation uses it. Against the tabulated enthalpies of 12 reductions of gaseous halides and oxides by H₂, the mean absolute error was 0.46 eV (20% of the mean size) in ωB97M-V, 0.55 (23%) in ωB97M(2) and 0.35 (15%) in CCSD(T). So ωB97M-V missed our pass mark (0.5 eV and 15%). On the 26 reactions by which the slabs' methods were checked, the mean absolute error was 0.72 eV (21% of the mean size) in ωB97M-V, 0.85 (25%) in ωB97M(2) and 0.32 (9.4%) in CCSD(T). On the 3 that burn ligands, the mean absolute error was 1.68 eV (2.7% of the mean size) in ωB97M-V, 1.68 (2.7%) in ωB97M(2) and 0.32 (2.1%) in CCSD(T) (on the 1 that gave a value). No scored case had Rh or Ir.", "enthalpy_at_25_°C_eV": {"CCSD(T)": -0.92, "ωB97M-V": -1.23, "ωB97M(2)": -0.87}}}, "doses": [{"dose": "TiCl4", "sum": "TiCl4(g) → TiCl3* + Cl*", "steps": [{"step": "TiCl4(g) → TiCl4*", "rev-vdW-DF2": [-2.41, 0.0, 3.8, 3.7, 3.7], "r²SCAN+rVV10": [-2.46, 0.0, 3.8, 3.7, 3.7], "optB88-vdW": [-2.43, 0.0, 3.8, 3.7, 3.7], "RPBE": [-0.79, 0.0, 3.8, 3.7, 3.7]}, {"step": "TiCl4* → TiCl3* + Cl*", "rev-vdW-DF2": [-0.14, 0.29, 9.7, 10.2, 10.6], "r²SCAN+rVV10": [-0.16, 0.28, 9.7, 10.2, 10.6], "optB88-vdW": [-0.16, 0.26, 9.9, 10.4, 10.8], "RPBE": [-0.27, 0.31, 9.4, 10.0, 10.4], "bonds_at_the_saddle": "Ti–Cl 2.88 Å", "log10_prefactor": 12.7}]}, {"dose": "SiH2I2", "sum": "TiCl3* + 6 SiH2I2(g) + Cl* → TiSi2(s) + 4 SiClI3(g) + 6 H2(g)", "steps": [{"step": "TiCl3* → TiCl2* + Cl*", "rev-vdW-DF2": [0.43, 0.63, 6.1, 7.2, 8.0], "r²SCAN+rVV10": [0.5, 0.67, 5.7, 6.9, 7.8], "optB88-vdW": [0.41, 0.64, 6.0, 7.1, 8.0], "RPBE": [0.28, 0.68, 5.5, 6.8, 7.7], "bonds_at_the_saddle": "Ti–Cl 3.09 Å", "log10_prefactor": 12.8}, {"step": "SiH2I2(g) → SiH2I2*", "times": "6", "rev-vdW-DF2": [-2.08, 0.0, 4.7, 4.6, 4.6], "r²SCAN+rVV10": [-2.03, 0.0, 4.7, 4.6, 4.6], "optB88-vdW": [-2.01, 0.0, 4.7, 4.6, 4.6], "RPBE": [-0.77, 0.0, 4.7, 4.6, 4.6]}, {"step": "TiCl2* → TiCl* + Cl*", "rev-vdW-DF2": [1.13, 1.14, 1.1, 3.2, 4.7], "r²SCAN+rVV10": [1.03, 1.03, 2.6, 4.4, 5.7], "optB88-vdW": [1.09, 1.09, 1.9, 3.9, 5.3], "RPBE": [1.02, 1.04, 2.2, 4.1, 5.5], "bonds_at_the_saddle": "Ti–Cl 3.78 Å", "log10_prefactor": 13.2}, {"step": "SiH2I2* → SiHI2* + H*", "times": "6", "rev-vdW-DF2": [-0.22, 0.27, 10.7, 11.1, 11.4], "r²SCAN+rVV10": [-0.12, 0.25, 11.0, 11.3, 11.6], "optB88-vdW": [-0.25, 0.31, 10.3, 10.8, 11.1], "RPBE": [-0.13, 0.17, 11.8, 12.1, 12.2], "bonds_at_the_saddle": "Si–H 1.98 Å", "log10_prefactor": 13.5}, {"step": "SiHI2* → SiI2* + H*", "times": "4", "rev-vdW-DF2": [0.05, 7.7, 8.7, 9.4], "r²SCAN+rVV10": [0.05, 0.46, 8.9, 9.7, 10.3], "optB88-vdW": [0.17, 0.68, 6.7, 7.8, 8.7], "RPBE": [0.21, 0.48, 8.7, 9.5, 10.1], "bonds_at_the_saddle": "Si–H 1.91 Å", "log10_prefactor": 13.8}, {"step": "SiHI2* → SiHI* + I*", "times": "2", "note": "Its lowest proposed path had no saddle. Any further barrier is the height of a pose on that path over the lowest one.", "rev-vdW-DF2": [-0.09, 0.04, 12.0, 12.1, 12.1], "r²SCAN+rVV10": [-0.1, 0.03, 12.1, 12.1, 12.2], "optB88-vdW": [0.0, 0.06, 11.8, 11.8, 11.9], "RPBE": [0.01, 0.07, 11.7, 11.8, 11.9], "log10_prefactor": 12.4}, {"step": "SiHI* → SiH* + I*", "times": "2", "rev-vdW-DF2": [0.13, 0.24, 10.1, 10.5, 10.8], "r²SCAN+rVV10": [0.15, 0.27, 9.8, 10.2, 10.6], "optB88-vdW": [0.1, 0.19, 10.5, 10.9, 11.2], "RPBE": [0.17, 0.23, 10.2, 10.6, 10.9], "bonds_at_the_saddle": "Si–I 3.14 Å", "log10_prefactor": 12.6}, {"step": "TiCl* → Ti* + Cl*", "rev-vdW-DF2": [1.06, 1.06, 2.1, 4.2, 5.6], "r²SCAN+rVV10": [1.16, 1.16, 1.0, 3.2, 4.8], "optB88-vdW": [1.04, 1.04, 2.3, 4.3, 5.7], "RPBE": [1.05, 1.05, 2.1, 4.2, 5.6], "bonds_at_the_saddle": "Ti–Cl 3.73 Å", "log10_prefactor": 13.4}, {"step": "SiI2* + Cl* → SiClI2*", "times": "4", "note": "Its top isn't a converged saddle, but is held where a learned potential's was.", "rev-vdW-DF2": [0.24, 0.27, 10.0, 10.5, 10.8], "r²SCAN+rVV10": [0.17, 0.4, 8.5, 9.3, 9.8], "optB88-vdW": [0.2, 0.2, 10.4, 10.9, 11.3], "RPBE": [0.06, 0.27, 9.9, 10.4, 10.8], "log10_prefactor": 12.8}, {"step": "SiClI2* + I* → SiClI3*, with no saddle by assumption", "times": "4", "note": "Many starts of SiClI3* fell apart as they relaxed on the learned potential PET-MAD, so the simulation lets it split and rejoin with no saddle, beside any path that has one. DFT didn't test that.", "reaction_energy_eV": {"rev-vdW-DF2": 0.82, "r²SCAN+rVV10": 0.86, "optB88-vdW": 0.73, "RPBE": 0.67}}, {"step": "SiClI3* → SiClI3(g)", "times": "4", "rev-vdW-DF2": [2.34, 2.34, -7.5, -3.4, -0.5], "r²SCAN+rVV10": [2.14, 2.14, -5.4, -1.7, 1.0], "optB88-vdW": [2.46, 2.46, -8.8, -4.4, -1.4], "RPBE": [0.81, 0.81, 8.8, 10.1, 11.0], "log10_prefactor": 17.2}, {"step": "SiH* → Si* + H*", "times": "2", "rev-vdW-DF2": [-0.08, 0.28, 10.8, 11.2, 11.5], "r²SCAN+rVV10": [-0.12, 0.32, 10.4, 10.9, 11.3], "optB88-vdW": [-0.01, 0.36, 9.9, 10.5, 10.9], "RPBE": [-0.06, 0.32, 10.3, 10.8, 11.2], "bonds_at_the_saddle": "Si–H 2.03 Å", "log10_prefactor": 13.7}, {"step": "2 H* → H2*", "times": "6", "rev-vdW-DF2": [0.11, 0.74, 6.3, 7.6, 8.5], "r²SCAN+rVV10": [0.14, 0.79, 5.8, 7.2, 8.2], "optB88-vdW": [0.07, 0.74, 6.3, 7.6, 8.6], "RPBE": [-0.01, 0.69, 6.8, 8.0, 8.9], "bonds_at_the_saddle": "H–H 1.36 Å", "log10_prefactor": 14.1}, {"step": "H2* → H2(g)", "times": "6", "rev-vdW-DF2": [0.38, 0.38, 11.3, 11.9, 12.2], "r²SCAN+rVV10": [0.42, 0.42, 10.9, 11.5, 12.0], "optB88-vdW": [0.36, 0.36, 11.6, 12.1, 12.4], "RPBE": [0.17, 0.17, 13.0, 13.1, 13.1], "log10_prefactor": 15.2}, {"step": "Ti* → Ti(s)", "reaction_energy_eV": {"rev-vdW-DF2": -1.12, "r²SCAN+rVV10": -0.99, "optB88-vdW": -1.12, "RPBE": -1.08}}, {"step": "1/2 Ti(s) + Si* → 1/2 TiSi2(s)", "times": "2", "reaction_energy_eV": {"rev-vdW-DF2": -1.04, "r²SCAN+rVV10": -1.15, "optB88-vdW": -0.98, "RPBE": -1.05}}]}]}, "competing_reactions": {"fastest_steps_of_each_reactant_and_ligand": {"TiCl4*": [{"step": "TiCl4* → TiCl3* + Cl*", "values": "as above"}, {"step": "TiCl4* + Si* → TiCl3* + SiCl*", "rev-vdW-DF2": [0.11, 0.86, 3.3, 4.9, 6.0], "r²SCAN+rVV10": [0.18, 0.91, 2.7, 4.4, 5.6], "optB88-vdW": [0.09, 0.88, 3.1, 4.7, 5.8], "RPBE": [0.05, 0.91, 2.7, 4.4, 5.6], "bonds_at_the_saddle": "Ti–Cl 3.02 Å, Cl–Si 2.20 Å", "log10_prefactor": 12.4}, {"step": "TiCl4* + H* → TiCl3* + HCl*", "rev-vdW-DF2": [1.1, 1.43, -1.6, 1.1, 2.9], "r²SCAN+rVV10": [1.1, 1.46, -1.9, 0.8, 2.7], "optB88-vdW": [1.12, 1.47, -2.0, 0.7, 2.6], "RPBE": [0.85, 1.35, -0.7, 1.8, 3.5], "bonds_at_the_saddle": "Ti–Cl 3.39 Å, Cl–H 1.42 Å", "log10_prefactor": 13.7}, {"step": "TiCl4* → TiCl4(g)", "rev-vdW-DF2": [2.41, 2.41, -7.5, -3.2, -0.2], "r²SCAN+rVV10": [2.46, 2.46, -8.0, -3.6, -0.6], "optB88-vdW": [2.43, 2.43, -7.7, -3.4, -0.4], "RPBE": [0.79, 0.79, 9.8, 11.0, 11.9], "log10_prefactor": 18.0}], "SiH2I2*": [{"step": "SiH2I2* → SiH2I* + I*", "note": "Its lowest proposed path had no saddle. Any further barrier is the height of a pose on that path over the lowest one.", "rev-vdW-DF2": [-0.34, 0.08, 11.9, 12.1, 12.2], "r²SCAN+rVV10": [-0.32, 0.13, 11.3, 11.6, 11.8], "optB88-vdW": [-0.36, 0.0, 13.0, 12.9, 12.9], "RPBE": [-0.3, 0.04, 12.3, 12.4, 12.5], "log10_prefactor": 12.8}, {"step": "SiH2I2* → SiHI2* + H*", "values": "as above"}, {"step": "SiH2I2* → SiH2I2(g)", "rev-vdW-DF2": [2.08, 2.08, -4.6, -0.9, 1.7], "r²SCAN+rVV10": [2.03, 2.03, -4.1, -0.4, 2.1], "optB88-vdW": [2.01, 2.01, -3.9, -0.3, 2.2], "RPBE": [0.77, 0.77, 9.4, 10.7, 11.6], "log10_prefactor": 17.4}]}, "the_precursor_alone": {"gases_given_off_less_taken_up_per_nm2": {"TiCl4(g)": -1.2, "TiCl3(g)": 0.57, "SiCl2(g)": 0.0055}, "left_on_each_nm2": {"Cl*": 1.1, "Si*": 0.32}, "one_of_its_routes": "TiCl4(g) → TiCl3(g) + Cl*", "steps": [{"step": "TiCl4(g) → TiCl4*", "values": "as above"}, {"step": "TiCl4* → TiCl3* + Cl*", "values": "as above"}, {"step": "TiCl3* → TiCl3(g)", "rev-vdW-DF2": [3.21, 3.21, -15.2, -9.4, -5.4], "r²SCAN+rVV10": [3.13, 3.13, -14.3, -8.7, -4.8], "optB88-vdW": [3.17, 3.17, -14.8, -9.1, -5.1], "RPBE": [1.78, 1.78, 0.1, 3.2, 5.3], "log10_prefactor": 18.8}]}, "by_thermodynamics": {"about": "Each reactant's most favourable overall reaction by itself or with the film, whatever its rate, among the calculated solids and this network's gases, by rev-vdW-DF2's free energy at 300 °C.", "TiCl4": "none", "SiH2I2": {"reaction": "2 TiSi(s) + SiH2I2(g) → 3/2 TiSi2(s) + 1/2 TiI4(g) + H2(g)", "electronic energy, and free energy at 200, 300 and 400 °C with each gas at 1 bar, in eV": {"rev-vdW-DF2": [-0.52, -0.76, -0.81, -0.85], "r²SCAN+rVV10": [-0.37, -0.62, -0.66, -0.71], "optB88-vdW": [-0.37, -0.61, -0.66, -0.7], "RPBE": [-0.33, -0.62, -0.67]}}}, "decomposition_in_the_gas": {"method": "Single points in Gaussian bases in our DFT code, on PBE0-D3(BJ) structures, for the single steps that a search with the learned potential OrbMol-v2 found likeliest. Saddles have transition-state theory's rates, and bonds that break without one a ceiling, from rejoining at every collision. The rates are for 10 Pa of the vapour in 100 Pa of N2, and are forward ones alone, so less is lost where the products rejoin. Surfaces, chains and routes of several steps aren't counted, and can be far faster. Against 5 measured rates of silanes' and aluminium alkyls' eliminations at high pressure, the rates were off by a mean factor of 18.1 in ωB97M-V, 19.8 in PBE0-D3(BJ) and 86.0 in r²SCAN-D4. As free-energy barriers, in ωB97M-V, 8 differences between them of over 0.2 eV (0.68 on average) were 29% off, and 100% had the right sign. So ωB97M-V missed our pass mark (tenfold, with differences under 50% off and 85% right in sign). No transition metal's rate was checked, nor the slowing at low pressure. These rates aren't in the simulation.", "TiCl4": {"fastest_at_400_°C": "TiCl4 → TiCl3 + Cl", "log10 of a ceiling on the calculated channels' forward rate per second at 200, 300 and 400 °C": {"ωB97M-V": [-22.1, -15.8, -11.4], "PBE0-D3(BJ)": [-23.9, -17.2, -12.6], "r²SCAN-D4": [-27.6, -20.2, -15.1], "ωB97M(2)": [-24.8, -17.9, -13.2], "CCSD(T)": [-24.4, -17.6, -13.0]}}, "SiH2I2": {"fastest_at_400_°C": "SiH2I2 → SiHI + HI", "log10 of the calculated channels' forward rate per second at 200, 300 and 400 °C": {"ωB97M-V": [-13.2, -8.7, -5.7], "PBE0-D3(BJ)": [-14.2, -9.5, -6.2], "r²SCAN-D4": [-14.1, -9.3, -6.1], "ωB97M(2)": [-13.8, -9.3, -6.1], "CCSD(T)": [-13.5, -9.0, -5.8]}}}}, "simulated_growth": {"about": "Simulated every 25 °C. Growth is the metal's atoms a nm² in the last cycle, and counts from 0.15. It's unlimited, as in chemical vapour deposition, if it's over 30 or if a dose of the precursor by itself still deposits over a quarter as much after 200 to 1,900 s of it, on the shared steps, which lack any traps or routes that this cycle's add. That deposit may then still be changing, by tenfold or more. What one reactant deposits otherwise is named at about that share, and etching is a net loss of the metal. Such rates assume an endless supply of gas. Self-limited growth needn't be saturated, since the cycle may clear the residues that stop a reactant by itself. A window is where growth is self-limited, the metal's share of the deposit is within 9 at.% of the film's, the precursor doesn't go on depositing with its residues, and no foreign solid is named. One is named only if it's favoured at the end of every dose (in unlimited growth, of the precursor's), among the elements and the incomplete set of compounds, nearly all binary, that were calculated. The face also has to hold over one atom a nm² of each of its foreign elements, even if only in whole ligands, so a solid may be favoured within a window too. Of several, the one that gains most for each of its atoms is named, though another may be more stable. All four functionals put every checked deposition from a halide, a carbonyl or RuO4 too far uphill, by about half of its enthalpy's mean size, so a lack of growth, or etching, may be false even where they agree.", "doubt": "TiCl3 leaves as fast as its vapour pressure in the model allows at 225 °C in optB88-vdW. That rate is an upper bound, and the pressure can be several powers of ten off, so any etching, onset or end of growth there is unsure.", "rev-vdW-DF2": {"°C": [100, 150, 200, 250, 300, 350], "Ti in a cycle": [0, 0, 0, 0, 0], "Si in a cycle": [0, 0, 0, 0], "Ti from the precursor alone": [0, 0, 0, 0, 0, 0, -0.051], "at_350_°C_where_the_cycles_give_no_growth": {"most_limiting_step": "SiH2I* + H* → SiH3I*, in the dose and purge of SiH2I2. Its barrier on the bare face is 0.14 eV. Made ten times faster both ways, it raises the growth a few cycles later from 0.12 to 1.1, the most of 39 tried that pile up no residue. Over the last 20 of 200 more cycles the mean growth is 1.1 with that haste, and 0.12 without."}}, "r²SCAN+rVV10": {"outcomes": {"50 to 500 °C": "no growth of TiSi", "525 to 650 °C": "etching; a dose converts or removes nearly all of the main solid within reach, so the amounts may depend on that assumed depth"}, "°C": [100, 150, 200, 250, 300, 350], "Ti in a cycle": [0, 0, 0, 0, 0, 0, 0], "Si in a cycle": [0, 0, 0, 0, 0, 0, 0], "Ti from the precursor alone": [0, 0, 0, 0, 0, -0.025, "etches all within reach"], "at_400_°C_where_the_cycles_give_no_growth": {"most_limiting_step": "SiH2I* + H* → SiH3I*, in the dose and purge of SiH2I2. Its barrier on the bare face is 0.14 eV. Made ten times faster both ways, it raises the growth a few cycles later from 1e-06 to 0.085, the most of 47 tried that pile up no residue. Over the last 20 of 200 more cycles the mean growth is 0.085 with that haste, and 1e-06 without."}}, "optB88-vdW": {"outcomes": {"50 to 325 °C": "no growth of TiSi", "350 to 425 °C": "self-limited growth, off the film's composition", "450 °C": "self-limited growth, off the film's composition; a dose converts or removes nearly all of the main solid within reach, so the amounts may depend on that assumed depth", "475 °C": "no growth of TiSi; a dose converts or removes nearly all of the main solid within reach, so the amounts may depend on that assumed depth", "500 to 650 °C": "etching; a dose converts or removes nearly all of the main solid within reach, so the amounts may depend on that assumed depth"}, "°C": [100, 150, 200, 250, 300, 350], "Ti in a cycle": [0, 0, 0, 0, 0.01, 1.1], "Si in a cycle": [0, 0, 0, 0, 0.021, 2.2], "Ti from the precursor alone": [0, 0, 0, 0, 0, -0.0076, -0.082], "at_325_°C_where_the_cycles_give_no_growth": {"left_on_each_nm2": {"TiCl3*": 2.3, "TiCl2*": 0.19}, "most_limiting_step": "SiH2I* + H* → SiH3I*, in the dose and purge of SiH2I2. Its barrier on the bare face is 0.16 eV. Made ten times faster both ways, it raises the growth a few cycles later from 0.077 to 0.56, the most of 44 tried that pile up no residue. Over the last 20 of 200 more cycles the mean growth is 0.56 with that haste, and 0.077 without."}}, "RPBE": {"outcomes": {"50 to 375 °C": "no growth of TiSi", "400 °C": "no growth of TiSi; a dose converts or removes nearly all of the main solid within reach, so the amounts may depend on that assumed depth", "425 to 650 °C": "etching; a dose converts or removes nearly all of the main solid within reach, so the amounts may depend on that assumed depth"}, "°C": [100, 150, 200, 250, 300, 350], "Ti in a cycle": [0, 0, 0, 0, 0, 0, 0], "Si in a cycle": [0, 0, 0, 0, 0, 0, 0], "Ti from the precursor alone": [0, 0, 0, 0, -0.013, "etches all within reach", "etches all within reach"]}, "rev-vdW-DF2, if every adsorbate crowds every other": {"50 to 525 °C": "no growth of TiSi", "550 to 650 °C": "etching; a dose converts or removes nearly all of the main solid within reach, so the amounts may depend on that assumed depth"}, "rev-vdW-DF2, if a metal atom can join or leave the film with one halogen, as at a kink": {"50 to 200 °C": "no growth of TiSi", "225 to 425 °C": "self-limited growth, off the film's composition", "450 °C": "no growth of TiSi", "475 to 500 °C": "etching", "525 to 650 °C": "etching; a dose converts or removes nearly all of the main solid within reach, so the amounts may depend on that assumed depth"}}, "one_simulated_cycle": {"about": "Only the largest amounts are given.", "doses": [{"dose": "TiCl4", "gases_given_off_less_taken_up": {"TiCl4(g)": -1.3, "TiCl3(g)": 0.74, "SiCl2(g)": 0.53}, "left_after_its_purge": {"Cl*": 0.6}, "change_in_solids": {"TiSi2(s)": -0.26, "TiSi(s)": 0.19}}, {"dose": "SiH2I2", "gases_given_off_less_taken_up": {"SiH2I2(g)": -8600, "SiI2(g)": 8100, "H2(g)": 8100, "SiH3I(g)": 220, "SiHI3(g)": 180, "SiI4(g)": 8.4, "I2(g)": 8.3}, "left_after_its_purge": {"TiCl3*": 0.48, "Cl*": 0.37}, "change_in_solids": {"TiSi2(s)": 0.77, "TiSi(s)": -0.18}}]}, "simulated_window_up_to_400_°C": {"rev-vdW-DF2": "none", "r²SCAN+rVV10": "none", "optB88-vdW": "none", "RPBE": "none", "agreement": "No functional has one.", "rev-vdW-DF2, if every adsorbate crowds every other": "none", "rev-vdW-DF2, if a metal atom can join or leave the film with one halogen, as at a kink": "none", "self-limited growth, without the window's other conditions": {"rev-vdW-DF2": "375 to 400 °C", "r²SCAN+rVV10": "none", "optB88-vdW": "350 to 400 °C", "RPBE": "none"}}}